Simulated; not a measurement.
{"formula": "MgHfZr2", "space_group": "R3m", "property": "relaxed structure and formation energy", "method": {"name": "r²SCAN", "program": "dft", "known_error": "On alloys and other crystals with few anions or none in our tests, it missed measured formation enthalpies by 0.05 eV per atom and volumes by 1.5% on average. Its competing phases and elements may have used any of our builds. Put on one zero, their energies agreed within 0.13 meV per atom in nine of ten, but about one magnetic run in fifty ended in another state."}, "notes": ["A learned potential took the relaxation's first steps, and DFT finished it. No distortion of lower symmetry was looked for, except any that an order of spins or orbitals brings, so the crystal may be unstable against one.", "The values with spin–orbit coupling rest on a further run, with no atom moved. All the others leave it out.", "The hull is built from a list of measured and predicted phases of these elements, in the same method. Most of those were relaxed by a learned potential and then loosely by DFT, which in a few left the potential's cell as it was.", "In our tests the cohesive energies of 22 transition metals missed by 0.4 eV per atom on average, and a compound carries its elements' errors in proportion.", "The states at the Fermi level are averaged over about 0.1 eV.", "A label such as Zr1 counts that element's sites, in the structure's order.", "The formation energy is relative to hcp Mg, hcp Hf and ω-Zr (lower in r²SCAN than its usual form).", "Our list of phases has no other structure of this formula, so none was compared."], "structure": {"cell": {"a": 3.181, "c": 31.61}, "sites": [["Mg", "3a", 0, 0, 0], ["Hf", "3a", 0, 0, 0.1664], ["Zr", "3a", 0, 0, 0.5801], ["Zr", "3a", 0, 0, 0.7525]], "relaxed_in": "r²SCAN", "before_relaxation": {"source": "a calculated one from the Alexandria database", "space_group": "R3m", "cell": {"a": 3.184, "c": 31.555}, "sites": [["Mg", "3a", 0, 0, 0], ["Hf", "3a", 0, 0, 0.1664], ["Zr", "3a", 0, 0, 0.5803], ["Zr", "3a", 0, 0, 0.7524]]}}, "values": {"formation_energy_eV_per_atom": 0.07, "energy_above_hull_meV_per_atom": 96, "cohesive_energy_eV_per_atom": 4.79, "band_gap_eV": 0.0, "states_at_fermi_level_per_eV_per_atom": 1.12, "unenhanced_sommerfeld_coefficient_mJ_per_K2_per_mol_of_atoms": 2.64, "density_g_per_cm3": 6.93, "volume_Å3_per_atom": 23.09, "magnetic_order": "none", "formation_energy_with_spin_orbit_eV_per_atom": 0.068, "band_gap_with_spin_orbit_eV": 0.0, "states_at_fermi_level_with_spin_orbit_per_eV_per_atom": 1.12, "dimensions_of_bonding": 3, "is_polar": true, "nearest_neighbours_Å": {"Hf–Zr": 3.14, "Mg–Mg": 3.18}, "neighbours": {"Mg": "6 Mg at 3.18 Å and 6 Zr (3 at 3.28 and 3 at 3.29 Å) [anticuboctahedron]", "Hf": "6 Zr at 3.14 Å and 6 Hf at 3.18 Å [cuboctahedron]", "Zr1": "3 Hf at 3.14 Å, 6 Zr at 3.18 Å and 3 Mg at 3.29 Å [cuboctahedron]", "Zr2": "3 Hf at 3.14 Å, 6 Zr at 3.18 Å and 3 Mg at 3.28 Å [anticuboctahedron]"}, "lowest_mixture_of_other_formulas": [{"formula": "Mg2HfZr2", "space_group": "I4/mmm", "share_of_atoms": 0.625, "formation_energy_eV_per_atom": -0.023, "structure_is_from": "Alexandria"}, {"formula": "HfZr2", "space_group": "P6/mmm", "share_of_atoms": 0.375, "formation_energy_eV_per_atom": -0.03, "structure_is_from": "OQMD"}], "energy_above_that_mixture_meV_per_atom": 96}, "notes_on_the_results": {"notes": ["No lower state came from starting with parallel or opposed spins. The first, coarse run had moments, which died in the relaxation."]}, "run_times": {"relaxation_and_ground_state": ["The learned potential PET-MAD, first guess at the structure, which DFT may not use (4 atoms): 7 s on 4 vCPUs (AMD EPYC).", "r²SCAN single point, 13 runs: from 8 s (4 atoms, 512 k-points, light settings) to 56 s (8 atoms, 256 k-points, spin-polarised, light settings) on 4 vCPUs (Intel Xeon), summing to 5.4 min.", "r²SCAN single point, 3 runs (8 atoms, spin-polarised, light settings): from 13 s (256 k-points) to 17 s (216 k-points) on 16 vCPUs (Intel Xeon), summing to 44 s.", "r²SCAN relaxation, 2 runs (4 atoms, 432 k-points, spin-polarised, 5 steps): 60 to 63 s each on 4 vCPUs (Intel Xeon).", "r²SCAN relaxation (4 atoms, 2,646 k-points, 5 steps): 33 s on 16 vCPUs (Intel Xeon).", "r²SCAN single point with band energies (4 atoms, 432 k-points, bands at 276 k-points): 20 s on 4 vCPUs (Intel Xeon).", "r²SCAN single point with density of states (4 atoms, 2,000 k-points): 32 s on 4 vCPUs (Intel Xeon).", "r²SCAN+SOC single point with density of states (4 atoms, 2,000 k-points): 30 s on 16 vCPUs (Intel Xeon).", "Together these used 62 vCPU-minutes."]}}